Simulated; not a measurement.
{"formula": "Ba4Nb2TeO12", "space_group": "R3m", "property": "point defect", "of": {"defect": "Te vacancy"}, "method": {"name": "HSE06 supercell at one k-point, with the atoms held where r²SCAN left them after a search in PBEsol, and corrected for its size", "program": "VASP 6.6.1, with our DFT code for the band gap and the permittivities, and pydefect 0.10.1 for the correction"}, "notes": ["Charges from +2 to −6 were calculated, in a supercell of 57 atoms whose images lie 10.0 Å apart. There, at one mean-value k-point, away from Γ, VASP relaxed 62 defect structures with PBEsol, and then, with r²SCAN, the best at each charge that the defect held. A relaxation stops, often at its first step in the second functional, once it is predicted to gain under 4 meV more in the first or 8 meV in the second, and that gain is counted. One that runs out of steps may have up to 50 meV left. The size correction (after Kumagai and Oba) uses a static permittivity of 17 to 35 by axis.", "Only the nearest neighbours are listed, so longer bonds may be left out.", "The remaining notes are on the crystal's structure and ground state.", "In a wide-gap oxide of Ti, V, Nb, Ta, Mo or W, the gap in r²SCAN is typically 0 to 15% below the measured edge of absorption, by our tests."], "caution": "Some of these results are doubtful; see the notes after them.", "structure": {"cell": {"a": 5.793, "c": 28.393}, "sites": [["Ba", "3a", 0, 0, 0], ["Ba", "3a", 0, 0, 0.1478], ["Ba", "3a", 0, 0, 0.4228], ["Ba", "3a", 0, 0, 0.576], ["Nb", "3a", 0, 0, 0.2854], ["Nb", "3a", 0, 0, 0.8642], ["Te", "3a", 0, 0, 0.7063], ["O", "9b", 0.161, 0.839, 0.7402], ["O", "9b", 0.1695, 0.8305, 0.5023], ["O", "9b", 0.1711, 0.8289, 0.9172], ["O", "9b", 0.1721, 0.8279, 0.3299]], "relaxed_in": "r²SCAN", "starting_structure": "a guess, made by putting other elements into another crystal's structure, and relaxing or resizing it with learned potentials"}, "values": {"host_band_gap_eV": 4.43, "stable_charges": null, "transition_levels": [{"charges": "+1/-1", "above_valence_band_eV": null, "below_conduction_band_eV": null}, {"charges": "-1/-2", "above_valence_band_eV": 2.54, "below_conduction_band_eV": 1.89}, {"charges": "-2/-4", "above_valence_band_eV": 3.1, "below_conduction_band_eV": 1.33}, {"charges": "-4/-6", "above_valence_band_eV": 3.35, "below_conduction_band_eV": 1.09}]}, "ground_state": {"method": "r²SCAN", "program": "our DFT code", "energy_above_hull_meV_per_atom": 1, "magnetic_order": "none"}, "notes_on_the_results": {"notes": ["VASP then ran HSE06 on eight of the defect's structures and on the perfect cell, with the atoms held. Those are the states that were stable in r²SCAN or might become so, and the hybrid hasn't tested any other charge. The valence-band top is the perfect cell's highest level, moved by r²SCAN's step from its k-point to the true top, and the gap of 4.4 eV is HSE06's by our DFT code. These values leave out spin–orbit coupling, which narrows the ground state's gap by 0.02 eV.", "The study in r²SCAN has these doubts. At a charge of +1, but for the move of the valence-band top to HSE06's, holes are bound hardly more deeply than in the perfect crystal, if at all, and may lie on the host. So that charge isn't counted. With the Fermi level at the conduction-band bottom, Nb on Te's site and a distant vacancy of Nb together cost 6.3 eV less, so there this vacancy may turn into such a pair. Whether a charge more positive than 0 is stable isn't known, since that turns on an energy that this method can't give. The hybrid ran only on its structures, so a level beside a charge of +1 isn't settled here either.", "As the Fermi level rises through the gap, the defect's charge seems to go from +1 to −1, then −2, then −4, then −6. (+1/−1) isn't settled: at a charge of 0, a further hole may well be held like the one before it, but this method can't show by how much. Whatever that state's energy, the charges +1 and −1 cross 0.70 eV above the valence-band top and 3.73 eV below the conduction-band bottom, so the acceptor level is at least that deep. The charge of +1 may not be stable at all, since the state at a charge of 0 may lie lower. (−1/−2) lies 2.54 eV above the valence-band top and 1.89 eV below the conduction-band bottom. (−2/−4) lies 3.10 eV above the valence-band top and 1.33 eV below the conduction-band bottom. It takes more than one electron at once (negative U), and there the charge −3 lies 0.72 eV higher. (−4/−6) lies 3.35 eV above the valence-band top and 1.09 eV below the conduction-band bottom. It takes more than one electron at once (negative U), and there the charge −5 lies 0.58 eV higher.", "Counting from the valence-band top, the study from r²SCAN's energies, in the same gap, has (+1/−1) unsettled at 0.81 eV; (−1/−2) at 2.57 eV; (−2/−4) at 3.23 eV; (−4/−6) at 3.46 eV. Not all of that study's levels are settled.", "At a charge of −6, one O atom nearby moves 1.7 Å, and then has 2 O at 1.45 Å. At a charge of −4, one O atom nearby moves 1.8 Å, and then has 2 O at 1.45 Å. At a charge of −2, one O atom nearby moves 1.8 Å, and then has 2 O at 1.45 Å. At a charge of −1, with one unpaired electron and 97% of the atoms' spin on three O, one O atom nearby moves 1.7 Å, into the empty site, and then has 2 O at 1.36 Å. At a charge of +1, with one unpaired electron and 87% of the atoms' spin on two O, one O atom nearby moves 2.0 Å, into the empty site, and then has 1 O at 1.28 Å, while one other O atom moves 1.3 Å, and 4 atoms have between them formed 2 O–O bonds of 1.28 to 1.33 Å.", "At a charge of +1, HSE06 leaves a force of 2.4 eV/Å, net of any in the perfect cell, on an atom, so that state might gain up to some tenths of an eV by relaxing.", "At a charge of −4 or above, the vacancy's holes can bond the anions around it in many ways. So further starting structures brought those anions together, or moved one towards the empty site. The most promising new structures, if any, were also relaxed in r²SCAN, and count where it finds them clearly lower. A still lower one isn't ruled out. At a charge of −6 the correction for the cell's size is 1.1 eV. It takes the charge as a point, and hasn't been tested here at so high a charge, so what rests on that state is less sure than usual.", "In the study in r²SCAN, the last electron at a charge of −4 and −6 is bound hardly more deeply, if at all, than one that traps itself in the perfect crystal, which gains 1.24 eV with its self-interaction avoided. So it may belong or pass to the host, and those charges may not be stable. In such a compound of Nb, HSE06's gap may be too wide as well as too narrow, and the levels' depths err with it."], "on_the_method": {"known_error": "This sort of defect wasn't checked systematically, but donors' levels deeper than 0.1 eV were 0.3 eV from measured ones on average, and anion vacancies' 0.5 eV."}}, "run_times": {"this_property": ["Our DFT code, r²SCAN single point (19 atoms, 32 k-points): 12 s on 4 vCPUs (AMD EPYC).", "Our DFT code, HSE06 single point with band energies (19 atoms, 25 k-points, bands at 3 k-points): 44 s on 16 vCPUs (AMD EPYC).", "Our DFT code, r²SCAN single point with band energies (19 atoms, 64 k-points, bands at 4 k-points): 14 s on 4 vCPUs (AMD EPYC).", "Our DFT code, r²SCAN DFPT Γ-point phonons, permittivity and Born charges with their ground state (19 atoms, 32 k-points, further k-points of its own for the field's response): 43 s on 16 vCPUs (AMD EPYC).", "pydefect, finite-size charge corrections, 76 runs: 2 to 3 s each on 4 vCPUs, summing to 2.9 min.", "Its runs, timed or not, include those on the perfect crystal, and the semilocal search for the defect's structures."]}}